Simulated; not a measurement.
{"formula": "V2C", "space_group": "P-3m1", "property": "optical response and colour of a metal", "method": {"name": "r²SCAN", "program": "dft", "known_error": "In our tests on 21 metals, its reflectance near 633 nm missed the measured one by 4 percentage points in the median, but by 19 to 28 in copper, TiN and AuAl₂, and in an earlier test by 38 in VN."}, "notes": ["The spectrum is that of independent particles, without local fields or spin–orbit coupling. The free electrons' damping isn't calculated, but taken as 0.1 eV. The transitions between bands are smeared by 0.1 eV, and their lifetimes, which would smooth peaks and dips, are left out.", "A reflectance is a flat surface's at normal incidence, and the colour is that of its mirror reflection in daylight. They and ε are means over polarisations. The film is free-standing and has that mean ε, and the sunlight is AM1.5G. The sphere is far smaller than the wavelength, and a value for a range is a mean over photon energy. The dip is the lowest clear local minimum from 390 to 750 nm, and its place is only rough.", "The lowest plasmon is taken as the first energy at which ε₁ rises through zero with an ε₂ under 2, or under 5 if that zero is sharp. The strongest peak of energy loss can lie far higher. Over 8 eV ε₁ often grazes zero, so the plasmon can be many eV wide, and another zero could have counted. Its energy hasn't been tested against measurement.", "The remaining notes are on the crystal's structure and ground state.", "A real form can lie above another if it is made at high pressure or temperature. DFT can also misrank two forms, as r²SCAN puts rutile above anatase, and hcp Co above bcc."], "caution": "The crystal's structure or ground state is in some doubt; see the notes after the results.", "structure": {"cell": {"a": 2.877, "c": 4.502}, "sites": [["V", "2d", "1/3", "2/3", 0.2543], ["C", "1a", 0, 0, 0]], "relaxed_in": "r²SCAN", "starting_structure": "a calculated one from the Materials Project"}, "values": {"unscreened_plasma_energy_of_free_electrons_eV": 2.75, "least_unscreened_plasma_energy_over_polarisations_eV": 2.68, "polarisation_of_plasmon_and_onset": "none, as they are those of the mean ε", "lowest_plasmon_eV": 12.4, "interband_onset_eV": null, "reflectance_percent": {"450 nm": 54, "550 nm": 58, "633 nm": 55, "650 nm": 54}, "permittivity_at_633_nm": {"ε1": 9.8, "ε2": 29}, "dip_in_reflectance": {"wavelength_nm": 670, "reflectance_percent": 54}, "interband_ε2": {"0.5 eV": 76, "0.75 eV": 54, "1 eV": 40, "1.25 eV": 33, "1.5 eV": 31, "2 eV": 30, "3 eV": 17, "5 eV": 7.7}, "colour_CIELAB": {"L*": 81, "a*": -3, "b*": 4, "C*": 4}, "sunlight_absorbed_by_an_opaque_piece_percent": 42, "daylight_through_a_10_nm_film_percent": 15, "width_of_hyperbolic_range_eV": 0.0, "absorption_of_a_small_sphere_in_water_um2_per_um3": {"400 to 700 nm": 11, "700 to 1350 nm": 4.1}, "mean_interband_ε2_from_800_to_2500_nm": 44}, "ground_state": {"method": "r²SCAN", "program": "dft", "energy_above_hull_meV_per_atom": 12, "magnetic_order": "none"}, "notes_on_the_results": {"notes": ["The free electrons' plasma energy is 2.75 eV (2.7 across c and 2.9 along c). The mean ε₁ first rises through zero at 0.29 eV, but with an ε₂ of 121 that is too damped to count as a plasmon. The lowest zero that is sharp, or has little loss, is the plasmon at 12.40 eV.", "Up to 8 eV, the mean ε₂ of the transitions between bands has local peaks of 22 at 3.8 eV and 11 at 5.9 eV. It is already over 1 at 0.3 eV, the lowest energy that is looked at, so no onset is given. A clear window, in which it stays under 1 just above the plasmon, is looked for only where the plasmon lies under 5 eV.", "At 633 nm, depending on the polarisation, it reflects 57% across c and 52% along c, a contrast of 5 points.", "The absorption of a small sphere of it in water has no strong, clear peak between 0.5 and 5 eV, but rises to 69 μm² per μm³ by 5 eV. The sphere's plasmon needs ε₁ near −3.5 and a small ε₂.", "From 2.24 eV to 3.30 eV, ε₁ is negative for one polarisation and positive for another, and that is the widest of several such stretches. But to count as hyperbolic it has to be larger in size than ε₂ in both, and no such range is 0.05 eV wide. Within that stretch it comes nearest at 2.52 eV, where ε is −5.3 + 25i across c and 5.4 + 17i along c.", "The remaining notes are on the crystal's structure and ground state.", "The crystal lies 12 meV per atom above another structure of this formula, one built by analogy with a form of Nb₂C, in space group Pnma."]}, "run_times": {"this_property": ["r²SCAN single point with independent-particle optics (3 atoms, 2,250 k-points, 22 empty bands): 4.5 min on 4 vCPUs (AMD EPYC)."]}}